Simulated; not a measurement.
{"fragment": "SiH2I", "formula": "SiH2I", "covered_by": "CH2CHCH2*, 4 in the cell, or 2.5 a nm²", "face": "IrSi(011)", "about": "Part of a network of reactions for the thermal atomic layer deposition of IrSi on itself. The slab was cut from the crystal at rev-vdW-DF2's lattice (a = 5.556, b = 3.295, c = 6.265 Å), and is 7.4 Å thick, with its lowest 50% of atoms held and Si outermost. In rev-vdW-DF2 it had the lowest surface energy, by only 1 to 3%, of 38 endings of 9 low-index faces that aren't polar, each in its smallest cell, at chemical potentials midway between those of the film's equilibria with its two neighbouring solids. In rev-vdW-DF2's tests of this slab with Cl, CO and an adatom, a finer k-mesh than the energies' moved an energy of adsorption by up to 0.03 eV (1.6%), and more held layers by 0.07 eV (4.1%), where the percentages are of those energies' mean size.", "method": "Plane-wave PAW DFT in our DFT code. rev-vdW-DF2 made the structures and vibrations, from starts that learned potentials proposed, and r²SCAN+rVV10, optB88-vdW and RPBE are single points on those structures. optB88-vdW is close kin to rev-vdW-DF2, so their agreement shows little. RPBE has no dispersion, so it binds large fragments too weakly, to the slab and to each other. A star marks what is adsorbed. Energies are electronic, with no zero-point energy unless they say so. PET-MAD ran with D3 dispersion. The slab is Ir48Si48, with its lowest 48 atoms held, in a cell of 1.57 nm² by 25 Å, with a dipole correction. Its k-mesh is 2×2 shifted for structures and 2×2 shifted for energies, which are extrapolated from a Gaussian smearing of 0.2 eV. Each energy had a search for lower electronic states. rev-vdW-DF2's also tested for a magnet, and the other methods have spin only where it found one. In a bond or a structure the slab's atoms are marked (s) and the layer's (l), and z is from the slab's highest atom under the layer alone. Atoms count as bonded within 1.22 times the sum of their covalent radii plus 0.1 Å, and hollows of different stacking aren't told apart. Wavenumbers are with the slab held still, so by the reduced mass the stretch of a bond to one of its atoms is too low, by up to about half where that atom is much the lighter. The layer is held still too, so the stretch of a heavy atom's bond to one of its light atoms can be several times too low. The layer's copies are spectators, and whatever the equation names is added to them. Every structure has that same count, which stay whole on the slab but are arranged anew, and its energy is taken against the layer alone, as its own search arranged it, which needn't be the lowest way. What is added can squeeze the spectators into the rest of a small cell, which can cost more than on a wide face at this coverage. Only a metal atom that is added, bare or in a complex, may bond to spectators, and not if one of its ligands is their like. Any other bond to one counts as another species, and so as another step. Whether such a layer would form, or last at a process's temperature, isn't tested here.", "the_layer_alone_in_rev-vdW-DF2": {"copies_by_their_bonds": {"C to 1 Ir; C to 1 Si (×2)": 4}}, "known_errors": ["Against 9 binding energies of H, O and small molecules on Ru, Rh and Ir, derived from measurements, the mean absolute error was 0.33 eV (29% of the mean size) in rev-vdW-DF2, 0.49 (43%) in r²SCAN+rVV10, 0.33 (29%) in optB88-vdW and 0.29 (25%) in RPBE. In rev-vdW-DF2, all of them were too strong. RPBE's error is mostly that of NH₃ and two alkanes, which it binds too weakly or not at all. In rev-vdW-DF2, 7 differences between them of over 0.2 eV (0.61 on average) were 25% off, and 100% had the right sign. So rev-vdW-DF2 missed our pass mark (0.2 eV and 25%, with differences under 50% off and 85% right in sign). Trends between faces are barely tested. No measured case had a halogen, a precursor or a large ligand, or was on Mo or a compound.", "That check is of clean faces. Among spectators only two values were checked, water's binding among O on Ru and CO's barrier to burning among O on Rh (with 0.44 of a layer, against the measured 0.5), and the mean absolute error was 0.18 eV (20% of the mean size) in rev-vdW-DF2, 0.33 (37%) in r²SCAN+rVV10, 0.18 (21%) in optB88-vdW and 0.27 (30%) in RPBE. These are too few for a pass.", "A lower arrangement may exist. A fragment that is no step's reactant has seldom had such a start.", "Of 161 random states and tops on covered faces, a search twice as long from another seed found one lower by over 0.1 eV for 29 (18%), by 1.12 eV at most, and only a higher one for 25. It found one for 1 of the 2 that had none.", "In 14 random cases with no spin in the narrower cells, VASP's r²SCAN+rVV10 gave the saddles' heights over their two ends within 0.008 eV of this program's on average (1.0% of their mean size), and 0.04 eV at worst."], "search": "The learned potential PET-MAD relaxed 64 starts, and then 48 changes to the lowest. Some were set aside, as it broke up (12 starts). Another learned potential relaxed the lowest again. DFT relaxed 5 of the proposed structures.", "reaction": "SiH4(g) + HI(g) → SiH2I* + 1.5 H2(g)", "its_energy_eV": {"covered": {"rev-vdW-DF2": -2.52, "r²SCAN+rVV10": -2.75, "optB88-vdW": -2.45, "RPBE": -1.19, "range": "1.56 eV, 70% of their mean size (0.30 eV without RPBE)", "signs": "agree"}, "clean": {"rev-vdW-DF2": -2.59, "r²SCAN+rVV10": -2.89, "optB88-vdW": -2.45, "RPBE": -1.75}}, "rise_from_the_clean_face_eV": {"rev-vdW-DF2": 0.07, "r²SCAN+rVV10": 0.14, "optB88-vdW": 0.01, "RPBE": 0.56, "range": "0.55 eV, 282% of their mean size (0.13 eV without RPBE)", "signs": "too near zero to tell"}, "in_rev-vdW-DF2": {"bonded": "Si to 2 Ir; H to 1 Ir", "bonded_on_the_clean_face": "Si to 2 Ir; H to 1 Ir; I to 1 Si", "bonds_to_the_slab_Å": {"Si1–Ir(s)": [2.31, 2.43], "H2–Ir(s)": [1.7]}, "own_bonds_Å": {"Si1–H2": 1.81, "Si1–H3": 1.5, "Si1–I4": 2.52}, "bader_charge_e": 0.46, "bader_charges_e": {"Si1": 1.86, "H2": -0.28, "H3": -0.63, "I4": -0.48}, "work_function_eV": {"the_layer_alone": 4.29, "with_it": 4.42}, "wavenumbers_cm-1": "23 62 85 237 273 386 417 562 732 872 1745 2107", "to_the_nearest_spectators_Å": ["I4–H(l) 3.00", "I4–H(l) 3.03", "Si1–C(l) 3.73"], "structure_Å": "Si1 0.00 0.00 1.16; H2 0.90 -1.57 1.05; H3 -0.84 -0.65 2.22; I4 1.29 1.63 2.59; Ir(s) -0.85 0.72 -0.87; Ir(s) 1.24 -1.18 -0.57; H(l) 3.14 -0.72 2.56; H(l) -1.18 3.40 2.53; C(l) -3.68 -0.34 1.69"}, "doubts": ["Some of these results are doubtful; see the notes after them."], "notes_on_the_results": {"doubts": ["In rev-vdW-DF2 1 of 4 starts of SiH2I* on the clean face didn't stay as they were. The lowest of those became SiH2* + I*, 0.14 eV below the given state, which may be short-lived."]}, "run_times": ["a search for a fragment's layers with the learned potential PET-MAD (208 atoms): 10,047 s on 16 vCPUs (AMD EPYC).", "anneals by molecular dynamics, and relaxations with a learned potential, and not DFT (128 atoms): 137 s on one shared H100.", "relaxations with a learned potential, and not DFT, 2 runs (128 to 132 atoms): 2 s each on one shared H100.", "rev-vdW-DF2 relaxation of a slab in our DFT code, 10 runs (128 to 132 atoms): 118 to 389 s each on 16 vCPUs (AMD EPYC, Intel Xeon).", "rev-vdW-DF2 single point on a slab in our DFT code, with a search for lower electronic states, 3 runs (128 to 132 atoms): 147 to 431 s each on 16 vCPUs (AMD EPYC, Intel Xeon).", "a search for a fragment's poses with the learned potential PET-MAD (100 atoms): 196 s on 16 vCPUs (AMD EPYC).", "a search for a fragment's poses among spectators with the learned potential PET-MAD (132 atoms): 568 s on 16 vCPUs (AMD EPYC).", "r²SCAN+rVV10 single point on a slab in our DFT code, with a search for lower electronic states, 2 runs (128 to 132 atoms): 213 to 257 s each on 16 vCPUs (AMD EPYC).", "optB88-vdW single point on a slab in our DFT code, with a search for lower electronic states, 2 runs (128 to 132 atoms): 49 to 58 s each on 16 vCPUs (AMD EPYC).", "RPBE single point on a slab in our DFT code, with a search for lower electronic states, 2 runs (128 to 132 atoms): 38 to 46 s each on 16 vCPUs (AMD EPYC, Intel Xeon).", "rev-vdW-DF2 force constants of an adsorbate by finite differences in our DFT code (132 atoms): 688 s on 16 vCPUs (Intel Xeon)."]}